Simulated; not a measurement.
{"formula": "PuZrB4", "space_group": "P6/mmm", "property": "plasma frequency and Fermi velocity", "method": {"name": "r²SCAN", "program": "The DFT code and BoltzTraP2 26.3.1", "known_error": "In our tests on 28 metals, its plasma frequencies missed the measured ones by 13% in the median and were mostly too high, most of all in the magnets Fe and FeSn, at 1.7 and 2.6 times the measured."}, "notes": ["BoltzTraP2 interpolated the bands from 268 irreducible k-points. The sums over the Fermi surface are at 300 K, without spin–orbit coupling, averaged over magnetic domains. The plasma frequency is Drude's, unscreened. All electrons are taken to have one mean free path λ, which isn't calculated. Correlations that make electrons heavier are left out.", "In reality an actinide's 5f bands are much changed by spin–orbit coupling and by correlation, which are left out, so these figures are only a rough guide wherever those bands reach the Fermi level.", "These are the figures of the magnetic order that is given, and can change much with that order.", "The remaining notes are on the crystal's structure and ground state.", "A partly filled 5f shell has several states in r²SCAN, and a calculation can end in one that is up to 0.1 eV per atom above the lowest, with another gap and another ranking of the magnetic orders. In our tests, r²SCAN's volumes for metals with moments on plutonium ran from 6% too small to 10% too large.", "The ground state's moments on plutonium are the spins alone, without the orbital moments that spin–orbit coupling brings. The real moments on plutonium, and their order, may be quite different, and in many such metals they vanish.", "DFT can miss strong correlation in the 5f bands of plutonium, so the real states at the Fermi level may be quite different.", "r²SCAN can give a metal moments that are too large, or that the real one lacks, and can choose the wrong order."], "structure": {"cell": {"a": 3.174, "c": 7.627}, "sites": [["Pu", "1a", 0, 0, 0], ["Zr", "1b", 0, 0, 0.5], ["B", "4h", "1/3", "2/3", 0.2691]], "relaxed_in": "r²SCAN", "starting_structure": "a guess, made by putting other elements into another crystal's structure, and relaxing or resizing it with learned potentials"}, "values": {"plasma_frequency_eV": 3.21, "rms_fermi_velocity_1e5_m_per_s": 3.77, "resistivity_times_mean_free_path_1e-16_ohm_m2": 19.2, "lowest_plasma_frequency_eV": 3.11, "highest_plasma_frequency_eV": 3.26, "resistivity_times_mean_free_path_along_best_axis_1e-16_ohm_m2": 18.7, "resistivity_times_mean_free_path_along_worst_axis_1e-16_ohm_m2": 20.1}, "ground_state": {"method": "r²SCAN", "program": "dft", "energy_above_hull_meV_per_atom": 0, "magnetic_order": "antiferromagnetic"}, "notes_on_the_results": {"notes": ["The plasma frequency is 3.26 eV in the ab plane and 3.11 along c, with a root mean square of 3.21. On their own k-mesh, these sums have 0.31 states per eV and atom at the Fermi level.", "The resistivity times λ is 18.7 × 10⁻¹⁶ Ω m² in the ab plane and 20.1 along c, with a harmonic mean of 19.2."]}, "run_times": {"this_property": ["r²SCAN single point with band energies, 3 runs (12 atoms, 768 k-points, spin-polarised): from 53 s (bands at 320 k-points) to 69 s (bands at 128 k-points) on 16 vCPUs (Intel Xeon), summing to 3.2 min.", "BoltzTraP2, band interpolation and Boltzmann transport, 2 runs (12 atoms, 8 bands): 3 s (128 irreducible k-points) and 4 s (268 irreducible k-points) on 4 vCPUs (AMD EPYC).", "Together these used 51 vCPU-minutes."]}}